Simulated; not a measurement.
{"material": "amorphous SiO₂/largely crystalline HfO₂ with an oxide layer of 75% Lu and 25% Be", "family": "dipole layers between amorphous silica and largely crystalline hafnia", "design": {"dopant": "Lu", "codopant": "Be", "share": 25}, "added_cations_1e14_per_cm2": {"Be": 1.81, "Lu": 5.44}, "method": "Learned potentials made this structure. NEP89 quenched the two films, and PET-MAD relaxed them, and then, with every mass set to 25 u, melted the middle of the stack at 5000 K, held it at 3200 K for 4.5 ps, cooled it to 1400 K in 9 ps and then to 100 K, and relaxed it. r²SCAN at 500 eV (PAW, Γ point, dipole correction) then relaxed it for up to 12 steps, towards 0.12 eV/Å. Atoms tagged 0 stayed where the potentials put them, and those tagged 2 moved as one body. The undoped stacks' and crystalline oxides' values were calculated beforehand in the DFT code, with the same PAW files. A threshold shift is the vacuum step of a blank, which is the same stack with a layer of HfO₂, less this stack's.", "check_against_measurements": "This method missed its check: for six elements, differences between mean shifts were 0.32 V off, where 0.25 was allowed and predicting no change gives 0.44. That supports a large change's direction, and not its size. The other quantities are unchecked. No measured shift was compared for Be. No measured shift was compared for Lu.", "limits": "There is no silicon channel, gate metal or fixed charge, and the layer was put at the interface by hand. The potentials have no explicit long-range electrostatics. PET-MAD's energies favour large dipoles more than r²SCAN's do, so it probably exaggerates differences between layers. The slab's free faces can set its gap. The melt's height is fixed by an assumed volume for each oxide, which the added thickness mostly repeats.", "note": "This is one small glass. Its step scatters from glass to glass by 0.6 to 1.2 V, depending on the layer, so only the mean of many is a prediction. A state's shares are as the DFT code divides it among the atoms, and another division would give other shares.", "zero_of_the_shifts": "The blank only adds HfO₂ to HfO₂, which should shift nothing, yet its vacuum step lies 0.26 ± 0.05 V from that of the stack with no layer, for an unknown cause. So the zero of these shifts is unsure by about that much, and those from the blank were mostly more negative than the measured ones. This layer's mean shift is negative from the blank and positive from the stack with no layer, so the calculation doesn't show which way it moves a threshold.", "threshold_shift_of_all_cells_V": {"mean": -0.246, "standard_error": 0.077, "cells": 128, "mean_from_the_stack_with_no_layer": 0.019}, "r2SCAN": {"vacuum_step_hafnia_less_silica_eV": -2.553, "slab_gap_eV": 3.473, "highest_filled_state_shares": {"O": 0.93, "Si": 0.04, "Hf": 0.0, "Lu": 0.02, "Be": 0.0}, "lowest_empty_state_shares": {"O": 0.39, "Si": 0.0, "Hf": 0.61, "Lu": 0.0, "Be": 0.0}, "threshold_shift_V": 1.125, "largest_force_left_eV_per_angstrom": 0.08, "dopants": {"Be": {"effective_coordination_number": 2.64, "oxygen_bond_angstrom": 1.522, "share_of_its_oxygens_on_Si": 0.5, "share_of_its_oxygens_on_Hf": 0.5}, "Lu": {"effective_coordination_number": 5.5, "oxygen_bond_angstrom": 2.219, "share_of_its_oxygens_on_Si": 0.38, "share_of_its_oxygens_on_Hf": 0.72}}, "Si_O_Si_bridges": 41, "oxygens_on_one_Si": 14, "O_O_bonds": 0}, "structure_from_the_learned_potentials": {"cell_angstrom": [10.5, 10.5, 29.0], "elements": "O Si Si Si O O O Si O O O Si Si O Si O Si Si Si O Si O O Si O O O Si Si O O O O O Si O O Si O O Si O O O O Si O O Si O O O O Si O Si O O O Si Si O O Si O O O O O O O O O O O O O O O Hf O O O Hf O O O Hf O O Hf O Hf O O O O Hf O O O Hf O O Hf O O Hf Hf Hf O O O Hf O Hf O O O O O Hf Hf Hf Hf O O O Hf Hf O O Hf O O O Hf Hf Hf O Hf O O O O O Lu Be O Lu Lu O O O Lu O O O Lu O Lu Be O", "tags": "0011110000011011100100011010011000111010011111001101010011111000110111101221211111121212122121112112222112212112212122121212211112221222112122211111111111111111111", "positions_angstrom": [[3.377, 3.662, 6.013], [4.443, 4.417, 6.997], [7.266, 6.697, 9.127], [6.285, 3.166, 13.232], [0.596, 3.494, 17.55], [1.95, 6.364, 11.641], [4.053, 10.207, 8.462], [3.452, 9.07, 7.459], [10.32, 10.194, 5.826], [0.429, 7.787, 7.11], [9.6, 4.135, 7.324], [2.794, 10.165, 12.155], [4.634, 0.438, 9.851], [0.727, 4.237, 5.369], [4.146, 4.551, 14.907], [4.184, 1.996, 9.985], [0.956, 7.659, 11.475], [1.226, 7.245, 8.458], [0.24, 4.218, 8.443], [3.447, 5.007, 13.526], [5.361, 7.169, 6.941], [0.87, 9.965, 8.281], [9.397, 2.346, 5.336], [6.414, 9.796, 15.429], [0.906, 1.327, 9.939], [4.699, 8.564, 6.555], [8.029, 2.368, 10.79], [9.644, 3.925, 5.738], [10.428, 0.563, 8.956], [1.741, 9.06, 11.683], [9.324, 10.211, 9.726], [4.219, 6.012, 6.874], [7.773, 5.666, 7.969], [6.551, 6.678, 5.949], [1.3, 2.14, 11.24], [6.274, 4.614, 12.584], [10.033, 3.812, 9.793], [0.819, 9.331, 6.781], [5.328, 3.382, 14.594], [2.749, 7.837, 8.296], [1.814, 3.294, 6.216], [8.349, 7.764, 9.517], [2.091, 1.148, 12.245], [5.939, 1.92, 12.271], [3.808, 4.476, 18.586], [3.475, 5.834, 12.078], [6.019, 4.172, 6.604], [0.948, 5.666, 8.554], [7.107, 1.12, 11.37], [6.253, 0.417, 10.151], [9.992, 1.498, 7.703], [6.964, 6.915, 17.86], [1.41, 1.772, 5.805], [3.656, 3.542, 10.01], [2.364, 9.515, 6.33], [7.235, 5.285, 6.459], [4.354, 7.122, 12.375], [2.146, 3.381, 10.66], [0.498, 7.817, 9.841], [9.214, 3.414, 11.107], [7.375, 5.649, 11.956], [4.112, 3.984, 8.522], [5.928, 7.349, 8.469], [10.37, 1.303, 6.122], [6.87, 5.843, 10.433], [8.753, 4.728, 11.881], [1.483, 3.366, 7.814], [8.071, 0.234, 12.34], [4.013, 10.158, 11.127], [7.504, 6.94, 12.849], [4.087, 4.796, 10.96], [8.346, 4.826, 5.343], [1.339, 8.802, 17.012], [3.424, 5.325, 21.847], [10.423, 0.074, 21.844], [8.652, 1.446, 19.978], [6.923, 7.852, 21.656], [7.722, 2.787, 13.903], [3.169, 1.71, 17.869], [1.809, 0.027, 18.203], [6.448, 4.567, 18.791], [1.396, 9.097, 19.638], [3.164, 9.756, 13.69], [10.424, 3.851, 23.232], [0.022, 0.957, 18.078], [8.672, 2.557, 23.604], [4.872, 5.732, 15.806], [1.673, 1.188, 22.126], [3.024, 3.883, 15.85], [5.172, 7.81, 23.612], [3.424, 3.85, 23.229], [10.282, 9.878, 14.189], [5.175, 1.187, 22.126], [1.564, 3.842, 19.867], [1.697, 6.609, 20.012], [5.138, 9.134, 16.234], [3.422, 2.599, 21.643], [7.296, 2.658, 15.921], [5.112, 7.078, 19.746], [1.677, 4.998, 23.663], [3.423, 0.072, 21.841], [8.673, 6.443, 22.144], [1.673, 2.557, 23.597], [5.176, 1.83, 19.904], [1.615, 2.526, 16.132], [8.674, 10.254, 23.66], [10.424, 5.327, 21.851], [7.084, 8.134, 19.47], [10.422, 9.107, 23.239], [1.529, 9.46, 14.985], [10.379, 2.589, 11.976], [5.173, 2.556, 23.598], [10.416, 2.602, 21.645], [8.417, 5.415, 18.108], [5.174, 4.996, 23.662], [10.382, 7.732, 19.516], [10.414, 7.854, 21.658], [8.671, 7.811, 23.618], [8.9, 3.879, 19.319], [6.922, 2.6, 21.644], [8.956, 8.974, 18.986], [8.673, 1.19, 22.129], [7.073, 2.791, 19.582], [5.176, 6.439, 22.14], [6.925, 3.849, 23.232], [3.189, 6.944, 17.798], [10.291, 6.321, 18.037], [7.969, 4.434, 16.494], [3.204, 8.028, 19.594], [3.424, 9.106, 23.236], [6.925, 5.326, 21.848], [1.675, 10.252, 23.657], [10.486, 2.545, 19.415], [5.172, 10.252, 23.658], [1.671, 7.811, 23.61], [8.675, 4.998, 23.664], [5.123, 5.861, 17.894], [3.311, 2.772, 19.571], [6.924, 9.105, 23.238], [1.741, 1.32, 19.993], [1.674, 6.44, 22.14], [6.924, 0.072, 21.844], [3.421, 7.85, 21.655], [8.599, 6.657, 20.038], [2.569, 7.685, 15.18], [6.064, 0.898, 15.672], [1.697, 5.213, 18.296], [2.436, 7.739, 16.68], [8.874, 1.58, 15.953], [4.538, 7.983, 14.242], [9.529, 1.419, 13.899], [10.111, 7.731, 12.288], [0.655, 2.503, 14.536], [6.56, 9.848, 18.742], [5.091, 0.448, 17.678], [3.674, 9.684, 18.668], [2.012, 0.522, 16.084], [7.913, 9.493, 15.958], [8.493, 0.166, 17.705], [6.311, 9.185, 13.937], [8.47, 8.745, 13.244], [9.443, 8.697, 9.727], [6.929, 1.875, 17.827]]}, "structure_after_r2SCAN": {"cell_angstrom": [10.5, 10.5, 29.0], "elements": "O Si Si Si O O O Si O O O Si Si O Si O Si Si Si O Si O O Si O O O Si Si O O O O O Si O O Si O O Si O O O O Si O O Si O O O O Si O Si O O O Si Si O O Si O O O O O O O O O O O O O O O Hf O O O Hf O O O Hf O O Hf O Hf O O O O Hf O O O Hf O O Hf O O Hf Hf Hf O O O Hf O Hf O O O O O Hf Hf Hf Hf O O O Hf Hf O O Hf O O O Hf Hf Hf O Hf O O O O O Lu Be O Lu Lu O O O Lu O O O Lu O Lu Be O", "tags": "0011110000011011100100011010011000111010011111001101010011111000110111101221211111121212122121112112222112212112212122121212211112221222112122211111111111111111111", "positions_angstrom": [[3.377, 3.662, 6.013], [4.443, 4.417, 6.997], [7.269, 6.7, 9.12], [6.265, 3.111, 13.21], [0.544, 3.39, 17.532], [1.93, 6.345, 11.635], [4.053, 10.207, 8.462], [3.452, 9.07, 7.459], [10.32, 10.194, 5.826], [0.429, 7.787, 7.11], [9.6, 4.135, 7.324], [2.783, 10.138, 12.156], [4.626, 0.422, 9.845], [0.727, 4.237, 5.369], [4.113, 4.488, 14.886], [4.191, 1.984, 9.985], [0.935, 7.635, 11.463], [1.226, 7.245, 8.458], [0.24, 4.218, 8.443], [3.448, 5.011, 13.513], [5.361, 7.169, 6.941], [0.87, 9.965, 8.281], [9.397, 2.346, 5.336], [6.367, 9.724, 15.402], [0.928, 1.31, 9.931], [4.699, 8.564, 6.555], [8.022, 2.33, 10.773], [9.644, 3.925, 5.738], [10.428, 0.563, 8.956], [1.711, 9.033, 11.722], [9.328, 10.219, 9.738], [4.219, 6.012, 6.874], [7.773, 5.666, 7.969], [6.551, 6.678, 5.949], [1.302, 2.113, 11.24], [6.261, 4.546, 12.544], [10.035, 3.791, 9.791], [0.819, 9.331, 6.781], [5.285, 3.322, 14.554], [2.749, 7.837, 8.296], [1.814, 3.294, 6.216], [8.363, 7.766, 9.493], [2.072, 1.117, 12.259], [5.928, 1.86, 12.256], [3.751, 4.382, 18.591], [3.459, 5.819, 12.046], [6.019, 4.172, 6.604], [0.948, 5.666, 8.554], [7.103, 1.083, 11.348], [6.245, 0.383, 10.138], [9.992, 1.498, 7.703], [6.899, 6.818, 17.848], [1.41, 1.772, 5.805], [3.653, 3.524, 10.0], [2.364, 9.515, 6.33], [7.235, 5.285, 6.459], [4.34, 7.111, 12.318], [2.153, 3.357, 10.681], [0.499, 7.823, 9.837], [9.21, 3.376, 11.09], [7.373, 5.595, 11.956], [4.112, 3.984, 8.522], [5.928, 7.349, 8.469], [10.37, 1.303, 6.122], [6.888, 5.857, 10.441], [8.748, 4.678, 11.882], [1.483, 3.366, 7.814], [8.06, 0.197, 12.328], [3.985, 10.141, 11.113], [7.492, 6.841, 12.916], [4.079, 4.782, 10.947], [8.346, 4.826, 5.343], [1.306, 8.725, 16.961], [3.337, 5.241, 21.833], [10.336, -0.01, 21.83], [8.577, 1.354, 19.971], [6.836, 7.769, 21.642], [7.699, 2.729, 13.889], [3.11, 1.616, 17.853], [1.745, -0.064, 18.17], [6.393, 4.475, 18.781], [1.317, 8.988, 19.587], [3.164, 9.719, 13.688], [10.337, 3.767, 23.218], [-0.043, 0.849, 18.079], [8.585, 2.474, 23.59], [4.84, 5.636, 15.817], [1.586, 1.104, 22.112], [2.972, 3.821, 15.814], [5.086, 7.726, 23.598], [3.337, 3.766, 23.215], [10.247, 9.816, 14.179], [5.088, 1.103, 22.112], [1.491, 3.746, 19.853], [1.622, 6.507, 20.0], [5.095, 9.062, 16.213], [3.335, 2.515, 21.629], [7.262, 2.562, 15.897], [5.037, 6.983, 19.74], [1.59, 4.914, 23.649], [3.336, -0.012, 21.826], [8.586, 6.359, 22.13], [1.586, 2.473, 23.583], [5.102, 1.735, 19.901], [1.569, 2.454, 16.094], [8.587, 10.17, 23.646], [10.337, 5.243, 21.837], [7.016, 8.033, 19.45], [10.336, 9.023, 23.225], [1.501, 9.384, 14.942], [10.364, 2.541, 11.959], [5.086, 2.472, 23.584], [10.329, 2.519, 21.631], [8.351, 5.315, 18.075], [5.087, 4.913, 23.648], [10.304, 7.622, 19.499], [10.328, 7.77, 21.643], [8.584, 7.727, 23.604], [8.83, 3.776, 19.286], [6.835, 2.517, 21.63], [8.889, 8.853, 18.93], [8.586, 1.106, 22.115], [7.008, 2.696, 19.562], [5.089, 6.355, 22.126], [6.838, 3.766, 23.218], [3.118, 6.855, 17.769], [10.223, 6.219, 18.023], [7.911, 4.348, 16.469], [3.124, 7.93, 19.57], [3.337, 9.022, 23.221], [6.838, 5.242, 21.834], [1.588, 10.169, 23.643], [10.419, 2.452, 19.391], [5.085, 10.168, 23.644], [1.584, 7.727, 23.596], [8.588, 4.915, 23.65], [5.064, 5.764, 17.892], [3.243, 2.672, 19.555], [6.837, 9.021, 23.224], [1.674, 1.221, 19.981], [1.587, 6.356, 22.126], [6.837, -0.012, 21.83], [3.334, 7.766, 21.641], [8.523, 6.562, 20.032], [2.542, 7.606, 15.141], [6.024, 0.823, 15.647], [1.637, 5.11, 18.264], [2.389, 7.655, 16.64], [8.831, 1.482, 15.93], [4.511, 7.901, 14.209], [9.511, 1.356, 13.861], [10.074, 7.692, 12.256], [0.6, 2.498, 14.513], [6.502, 9.753, 18.74], [5.034, 0.346, 17.664], [3.608, 9.594, 18.67], [1.942, 0.454, 16.044], [7.852, 9.39, 15.948], [8.43, 0.074, 17.685], [6.272, 9.135, 13.906], [8.43, 8.681, 13.241], [9.448, 8.705, 9.72], [6.867, 1.791, 17.808]]}, "run_times": ["melt and quench of 2 cells with the learned potential PET-MAD, 64 runs (163 atoms): 2,660 to 5,688 s each on 4 vCPUs (AMD EPYC, Intel Xeon).", "r²SCAN relaxation, 128 runs (163 atoms): 134 to 571 s each on 16 vCPUs (AMD EPYC, Intel Xeon).", "HSE06 single point, 4 runs (163 atoms): 427 to 854 s each on 16 vCPUs (AMD EPYC, Intel Xeon)."]}